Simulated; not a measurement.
{"formula": "AcAl2AmO6", "space_group": "P4_2/ncm", "property": "magnetic ground state among collinear orders", "method": {"name": "r²SCAN", "program": "dft", "known_error": "On compounds of Ce, Yb and the actinides in our tests, it told rightly whether a magnet has a net moment or is an antiferromagnet in 29 of 41, and gave moments to 30 of 43 that have no magnetic order."}, "notes": ["The moments are spins alone, and a site's is that within a sphere whose radius is about 0.4 of its atom's shortest bond.", "The values with spin–orbit coupling rest on a further run, with no atom moved and the spins started along c. All the others leave it out.", "Nearly all the compounds of Am from which the hull is built are copies of like elements' compounds, so a missing competing phase is likelier than usual.", "A partly filled 5f shell has several states in r²SCAN, and a calculation can end in one that is up to 0.1 eV per atom above the lowest, with another gap and another ranking of the magnetic orders. An order of the 5f electrons can distort a crystal far more here than it really does: in our tests it strained a cubic one by 3.5%. In our tests against measurement, r²SCAN bound trivalent americium too weakly, by about 0.8 eV for each Am atom, and tetravalent by 0.4. So it can make americium divalent where it really isn't.", "The moments on americium are the spins alone, without the orbital moment. In trivalent americium, the usual kind, the orbital moment cancels the spin, so americium may really have no moment.", "r²SCAN puts the filled 5f levels of americium too high and the empty ones too low, so the real gap may be much wider than r²SCAN's, as it was by 1.5 to 2 eV in our tests of three dioxides."], "caution": "Some of these results are doubtful; see the notes after them.", "structure": {"origin_choice": 2, "cell": {"a": 5.369, "c": 15.341}, "sites": [["Al", "4a", 0.75, 0.25, 0], ["Al", "4b", 0.75, 0.25, 0.75], ["Ac", "4e", 0.25, 0.25, 0.1252], ["Am", "4e", 0.25, 0.25, 0.3779], ["O", "4c", 0, 0, 0.5], ["O", "4d", 0, 0, 0], ["O", "8f", 0.75, 0.25, 0.1253], ["O", "8i", 0.0368, 0.0368, 0.2559]], "relaxed_in": "r²SCAN", "starting_structure": "a guess, made by putting other elements into another crystal's structure, with its cell estimated from like compounds, by learned potentials and a fit to DFT's volumes"}, "values": {"magnetic_order": "ferromagnetic", "kind_of_order_is_decided_in_this_method": true, "net_moment_μB_per_formula_unit": 6.0, "magnetisation_T": 0.63, "site_moments_μB": {"Am": 5.61}, "with_spin_orbit": {"sizes_of_spin_moments_μB": {"Am": 5.43}, "net_spin_moment_μB_per_formula_unit": 5.84}, "without_it_on_the_same_k_points": {"sizes_of_spin_moments_μB": {"Am": 5.61}, "net_spin_moment_μB_per_formula_unit": 6.0}, "list_of_orders_from_another_structure_or_filling": [{"order": "parallel spins", "energy_meV_per_magnetic_atom": 0}, {"order": "spins opposed in none of the Am–Am pairs at 5.37 Å and half at 5.40 Å", "energy_meV_per_magnetic_atom": 13.4}, {"order": "spins opposed in none of the Am–Am pairs at 5.37 Å and all at 5.40 Å", "energy_meV_per_magnetic_atom": 25}, {"order": "spins opposed in all of the Am–Am pairs at 5.37 Å and half at 5.40 Å", "energy_meV_per_magnetic_atom": 26}]}, "ground_state": {"method": "r²SCAN", "program": "dft", "energy_above_hull_meV_per_atom": 25}, "notes_on_the_results": {"notes": ["By their coarse meshes of k-points, the list's energies can be several meV off.", "The runs in the list of orders had another structure, spin state or filling of the orbitals than the ground state, so their energies don't measure the coupling of its spins.", "The crystal's relaxation began in space group Cm with 10 atoms in the primitive cell, and ended within 0.03 Å of the higher symmetry of space group P4_2/ncm.", "The pairs that O bridges at over 140° are Am–O–Am at 5.33 to 5.46 Å (174 to 180°).", "This is the lowest state found from 11 collinear starts. The list's distances and energies, per Am, are from rougher runs with fewer k-points, on one structure from earlier in the search, far from the final one. With the two compared states relaxed and with the full k-points, the best other state lies 11.8 meV per Am higher. The best other state turns over less often than the simplest orders do, as with two layers up and two down, or unevenly, as with one spin in four. Against parallel spins, the lowest of the simplest lies at +59 meV per Am with the full k-points.", "Parallel spins gain 44 meV per Am by a distortion that changes the crystal's symmetry, to which an opposed order led, and the comparison allows for that. Much of that gain may come from another filling of the f orbitals, and not from the atoms' moves."]}}